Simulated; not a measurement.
{"formula": "CsLuS2", "space_group": "R-3m", "property": "infrared spectrum", "method": {"name": "r²SCAN+rVV10, from the harmonic vibrations at Γ and the Born charges, with the response to a field in r²SCAN", "program": "dft", "known_error": "In our tests of r²SCAN on 200 measured infrared and Raman lines of 41 crystals, half of the frequencies were within 1.6% and nine in ten within 7%, soft ones worst, but no intensity was compared with a measurement."}, "notes": ["By symmetry, the optical modes are A1g + Eg, seen in Raman spectra alone; and 2A2u + 2Eu, seen in infrared spectra alone.", "Only a few kinds of bond are examined in naming a mode's motion, so it may also stretch others.", "The lines are at their harmonic, transverse frequencies. Stability away from Γ wasn't calculated. Intensities are areas, averaged over directions and for a mole of the formula as it's written. A relative one has the largest as 100, and is null where symmetry forbids the line. Brackets give the direction of the field that is absorbed. Only the main shares of the kinetic energy are given.", "The remaining notes are on the crystal's structure and ground state.", "The gap in r²SCAN+rVV10 is typically 20 to 30% too narrow, by our tests."], "values": {"infrared_active_lines": 4, "strongest_line_cm-1": 178, "its_intensity_km_per_mol": 1046, "total_intensity_km_per_mol": 1370, "highest_polar_longitudinal_frequency_cm-1": 297, "lines": [{"frequency_cm-1": 59, "symmetry": "Eu (⊥ c)", "relative_intensity": 0, "raman_active": false, "kinetic_energy": "Cs 63%, Lu 33%"}, {"frequency_cm-1": 108, "symmetry": "A2u (∥ c)", "relative_intensity": 6, "raman_active": false, "kinetic_energy": "Cs 64%, Lu 26%"}, {"frequency_cm-1": 178, "symmetry": "Eu (⊥ c)", "relative_intensity": 100, "raman_active": false, "kinetic_energy": "S 79%, Lu 20%", "motion": "stretches Lu–S"}, {"frequency_cm-1": 219, "symmetry": "Eg", "relative_intensity": null, "raman_active": true, "kinetic_energy": "S 100%", "motion": "stretches Lu–S"}, {"frequency_cm-1": 241, "symmetry": "A2u (∥ c)", "relative_intensity": 25, "raman_active": false, "kinetic_energy": "S 73%, Lu 27%", "motion": "stretches Lu–S"}, {"frequency_cm-1": 289, "symmetry": "A1g", "relative_intensity": null, "raman_active": true, "kinetic_energy": "S 100%"}]}, "structure": {"cell": {"a": 3.97, "c": 23.994}, "sites": [["Cs", "3a", 0, 0, 0], ["Lu", "3b", 0, 0, 0.5], ["S", "6c", 0, 0, 0.2267]], "relaxed_in": "r²SCAN+rVV10", "starting_structure": "a calculated one from the Materials Project"}, "ground_state": {"method": "r²SCAN+rVV10", "program": "dft", "energy_above_hull_meV_per_atom": 0, "magnetic_order": "none"}, "notes_on_the_results": {"notes": ["The Born charges, as means over directions and each element's atoms, are 1.47 for Cs, 3.42 for Lu and −2.45 for S. A line's dipole needn't follow from the mean Born charges, since their principal values run from 1.10 to 2.20 for Cs and from 1.97 to 4.15 for Lu."]}, "run_times": {"this_property": ["r²SCAN+rVV10 finite-difference Γ-point phonons with their ground state (4 atoms, 100 k-points): 16 s on 4 vCPUs (AMD EPYC).", "r²SCAN DFPT permittivity and Born charges with their ground state (4 atoms, 100 k-points, further k-points of its own for the field's response): 18 s on 4 vCPUs (AMD EPYC).", "Together these used 2.3 vCPU-minutes."]}}